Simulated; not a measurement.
{"formula": "Rb2CaHf3O8", "space_group": "R3m", "property": "electric field gradients and quadrupole couplings", "method": {"name": "r²SCAN", "program": "dft", "known_error": "In our tests on 74 crystals, 83 quadrupole couplings of various elements lay typically 10% from the measured ones, and within 25% four times in five, though small ones can be far off."}, "notes": ["The gradients are for atoms at rest. Vzz is the tensor's principal value of largest size. A coupling is the size of eQVzz/h, for the isotope's tabulated quadrupole moment Q (Stone, IAEA, INDC(NDS)-0833, 2021). A site's number counts its element's sites in the structure's order.", "Spin–orbit coupling is left out, which can move the gradients at and beside Hf. In our tests it moved some heavy elements' by next to nothing, and Bi's in Bi₂Se₃ by over half.", "The remaining notes are on the crystal's structure and ground state.", "The gap in r²SCAN is typically 20 to 30% too narrow, by our tests."], "values": {"sites": {"Rb1": {"Vzz_1e21_V_per_m2": -12.6, "asymmetry": 0.0, "Vzz_axis": "along c", "isotope": "87Rb", "quadrupole_coupling_size_MHz": 40.6, "highest_NQR_line_MHz": 20.3}, "Rb2": {"Vzz_1e21_V_per_m2": -11.3, "asymmetry": 0.0, "Vzz_axis": "along c (towards a neighbouring O)", "isotope": "87Rb", "quadrupole_coupling_size_MHz": 36.4, "highest_NQR_line_MHz": 18.2}, "Ca": {"Vzz_1e21_V_per_m2": 5.14, "asymmetry": 0.0, "isotope": "43Ca", "quadrupole_coupling_size_MHz": 5.07, "highest_NQR_line_MHz": 1.09}, "Hf": {"Vzz_1e21_V_per_m2": 33.3, "asymmetry": 0.21, "isotope": "177Hf", "quadrupole_coupling_size_MHz": 2714, "highest_NQR_line_MHz": 579}, "O1": {"Vzz_1e21_V_per_m2": -2.27, "asymmetry": 0.0, "isotope": "17O", "quadrupole_coupling_size_MHz": 1.41, "highest_NQR_line_MHz": 0.422}, "O2": {"Vzz_1e21_V_per_m2": -1.87, "asymmetry": 0.0, "isotope": "17O", "quadrupole_coupling_size_MHz": 1.15, "highest_NQR_line_MHz": 0.346}, "O3": {"Vzz_1e21_V_per_m2": -1.32, "asymmetry": 0.08, "isotope": "17O", "quadrupole_coupling_size_MHz": 0.817, "highest_NQR_line_MHz": 0.245}, "O4": {"Vzz_1e21_V_per_m2": -2.57, "asymmetry": 0.27, "isotope": "17O", "quadrupole_coupling_size_MHz": 1.59, "highest_NQR_line_MHz": 0.47}}}, "structure": {"cell": {"a": 6.53, "c": 20.364}, "sites": [["Rb", "3a", 0, 0, 0], ["Rb", "3a", 0, 0, 0.3523], ["Ca", "3a", 0, 0, 0.5177], ["Hf", "9b", 0.1654, 0.8346, 0.8334], ["O", "3a", 0, 0, 0.2184], ["O", "3a", 0, 0, 0.7815], ["O", "9b", 0.1575, 0.8425, 0.1186], ["O", "9b", 0.1857, 0.8143, 0.5536]], "relaxed_in": "r²SCAN", "starting_structure": "a calculated one from the Alexandria database"}, "ground_state": {"method": "r²SCAN", "program": "dft", "energy_above_hull_meV_per_atom": 66, "magnetic_order": "none"}, "run_times": {"this_property": ["r²SCAN single point with electric field gradients (14 atoms, 196 k-points): 21 s on 4 vCPUs (Intel Xeon)."]}}